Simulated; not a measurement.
{"formula": "BaMg2O3", "space_group": "Immm", "property": "infrared spectrum", "method": {"name": "r²SCAN, from the harmonic vibrations at Γ and the Born charges", "program": "dft", "known_error": "In our tests of r²SCAN on 200 measured infrared and Raman lines of 41 crystals, half of the frequencies were within 1.6% and nine in ten within 7%, soft ones worst, but no intensity was compared with a measurement."}, "notes": ["By symmetry, the optical modes are 2Ag + 2B2g + 2B3g, seen in Raman spectra alone; and 3B1u + 3B2u + 3B3u, seen in infrared spectra alone.", "Only a few kinds of bond are examined in naming a mode's motion, so it may also stretch others.", "The lines are at their harmonic, transverse frequencies. Stability away from Γ wasn't calculated. Intensities are areas, averaged over directions and for a mole of the formula as it's written. A relative one has the largest as 100, and is null where symmetry forbids the line. Brackets give the direction of the field that is absorbed. Only the main shares of the kinetic energy are given.", "The remaining notes are on the crystal's structure and ground state.", "The gap in r²SCAN is typically 20 to 30% too narrow, by our tests."], "structure": {"cell": {"a": 3.593, "b": 4.175, "c": 10.579}, "sites": [["Ba", "2a", 0, 0, 0], ["Mg", "4i", 0, 0, 0.3089], ["O", "2c", 0.5, 0.5, 0], ["O", "4j", 0.5, 0, 0.2163]], "relaxed_in": "r²SCAN", "starting_structure": "a calculated one from the Open Quantum Materials Database"}, "values": {"infrared_active_lines": 9, "strongest_line_cm-1": 447, "its_intensity_km_per_mol": 877, "total_intensity_km_per_mol": 3659, "highest_polar_longitudinal_frequency_cm-1": 629, "lines": [{"frequency_cm-1": 110, "symmetry": "B3u (∥ a)", "relative_intensity": 17, "raman_active": false, "kinetic_energy": "Ba 41%, Mg 30%, O 29%"}, {"frequency_cm-1": 141, "symmetry": "B2u (∥ b)", "relative_intensity": 18, "raman_active": false, "kinetic_energy": "Ba 41%, O 33%, Mg 26%"}, {"frequency_cm-1": 146, "symmetry": "B1u (∥ c)", "relative_intensity": 29, "raman_active": false, "kinetic_energy": "O 44%, Ba 40%, Mg 17%"}, {"frequency_cm-1": 213, "symmetry": "B3u (∥ a)", "relative_intensity": 23, "raman_active": false, "kinetic_energy": "O 95%"}, {"frequency_cm-1": 300, "symmetry": "B2u (∥ b)", "relative_intensity": 60, "raman_active": false, "kinetic_energy": "O 84%, Mg 16%"}, {"frequency_cm-1": 320, "symmetry": "Ag", "relative_intensity": null, "raman_active": true, "kinetic_energy": "O 100%"}, {"frequency_cm-1": 333, "symmetry": "B2g", "relative_intensity": null, "raman_active": true, "kinetic_energy": "Mg 88%"}, {"frequency_cm-1": 346, "symmetry": "B3g", "relative_intensity": null, "raman_active": true, "kinetic_energy": "Mg 99%"}, {"frequency_cm-1": 379, "symmetry": "B2u (∥ b)", "relative_intensity": 75, "raman_active": false, "kinetic_energy": "O 62%, Mg 37%", "motion": "stretches Mg–O"}, {"frequency_cm-1": 404, "symmetry": "Ag", "relative_intensity": null, "raman_active": true, "kinetic_energy": "Mg 100%"}, {"frequency_cm-1": 442, "symmetry": "B1u (∥ c)", "relative_intensity": 69, "raman_active": false, "kinetic_energy": "Mg 51%, O 47%"}, {"frequency_cm-1": 447, "symmetry": "B3u (∥ a)", "relative_intensity": 100, "raman_active": false, "kinetic_energy": "O 55%, Mg 45%", "motion": "stretches Mg–O"}, {"frequency_cm-1": 508, "symmetry": "B2g", "relative_intensity": null, "raman_active": true, "kinetic_energy": "O 88%", "motion": "stretches Mg–O"}, {"frequency_cm-1": 519, "symmetry": "B1u (∥ c)", "relative_intensity": 27, "raman_active": false, "kinetic_energy": "O 89%", "motion": "stretches Mg–O"}, {"frequency_cm-1": 526, "symmetry": "B3g", "relative_intensity": null, "raman_active": true, "kinetic_energy": "O 99%", "motion": "stretches Mg–O"}]}, "ground_state": {"method": "r²SCAN", "program": "dft", "energy_above_hull_meV_per_atom": 46, "magnetic_order": "none"}, "notes_on_the_results": {"notes": ["The Born charges, as means over directions and each element's atoms, are 2.78 for Ba, 1.89 for Mg and −2.18 for O."]}, "run_times": {"this_property": ["r²SCAN DFPT Γ-point phonons, permittivity and Born charges with their ground state (6 atoms, 128 k-points, further k-points of its own for the field's response): 25 s on 4 vCPUs (AMD EPYC)."]}}